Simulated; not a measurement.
{"formula": "Y4Bi2S9", "space_group": "P-3c1", "property": "relaxed structure and formation energy", "method": {"name": "r²SCAN+rVV10", "program": "dft"}, "notes": ["A learned potential took the relaxation's first steps, and DFT finished it. No distortion of lower symmetry was looked for, except any that an order of spins or orbitals brings, so the crystal may be unstable against one.", "The values with spin–orbit coupling rest on a further run, with no atom moved. All the others leave it out. In our tests on four compounds of Pb, formation energies lay 0.12 eV per atom below measured enthalpies on average without the coupling, and 0.03 below with it.", "The hull is built from a list of measured and predicted phases of these elements, in the same method. Most of those were relaxed by a learned potential and then loosely by DFT, which in a few left the potential's cell as it was.", "In our tests the cohesive energies of 22 transition metals missed by 0.4 eV per atom on average, and a compound carries its elements' errors in proportion.", "Without spin–orbit coupling, which lowers free atoms of Tl, Pb, Bi and Po, the cohesive energy is too high.", "A label such as Y1 counts that element's sites, in the structure's order.", "The formation energy is relative to hcp Y (ferromagnetic in r²SCAN+rVV10, unlike the real metal; the moments lower that metal by about 40 meV per Y atom), rhombohedral Bi and orthorhombic S₈.", "Our list of phases has no other structure of this formula, so none was compared.", "Without spin–orbit coupling, the gap in r²SCAN+rVV10 of a compound of Pb, Bi or Po can be far wider than the real one, as it is in PbTe and Bi₂Te₃.", "With spin–orbit coupling a gap in r²SCAN+rVV10 is usually too narrow, so it needn't be nearer the real one than the gap without."], "values": {"formation_energy_eV_per_atom": -1.729, "energy_above_hull_meV_per_atom": 40, "cohesive_energy_eV_per_atom": 5.07, "band_gap_eV": 2.42, "gap_is_direct": false, "least_direct_gap_eV": 2.65, "density_g_per_cm3": 4.57, "volume_Å3_per_atom": 25.74, "magnetic_order": "none", "formation_energy_with_spin_orbit_eV_per_atom": -1.681, "band_gap_with_spin_orbit_eV": 1.79, "least_direct_gap_with_spin_orbit_eV": 1.79, "dimensions_of_bonding": 3, "is_polar": false, "nearest_neighbours_Å": {"Y–S": 2.69, "Bi–S": 2.78}, "neighbours": {"Y1": "6 S (3 at 2.69 and 3 at 2.78 Å) [YS₆ octahedron, angles 80 to 101°]", "Y2": "6 S (3 at 2.70 and 3 at 2.78 Å) [YS₆ octahedron, angles 80 to 101°]", "Bi": "6 S (3 at 2.78 and 3 at 2.84 Å) [BiS₆ octahedron, angles 81 to 103°]", "S1": "2 Y at 2.70 Å and 2 Bi at 2.84 Å", "S2": "3 Y (1 at 2.69 and 2 at 2.78 Å) and 1 Bi at 2.78 Å"}, "shortest_distances_of_other_pairs_Å": {"Y–Y": 3.72, "Bi–Bi": 3.77}, "lowest_mixture_of_other_formulas": [{"formula": "Y2S3", "space_group": "Pnma", "share_of_atoms": 0.667, "formation_energy_eV_per_atom": -2.427, "structure_is_from": "the Materials Project"}, {"formula": "Bi2S3", "space_group": "Pnma", "share_of_atoms": 0.333, "formation_energy_eV_per_atom": -0.454, "structure_is_from": "the Materials Project"}], "energy_above_that_mixture_meV_per_atom": 40}, "structure": {"cell": {"a": 6.946, "c": 18.484}, "sites": [["Y", "4d", "1/3", "2/3", 0.017], ["Y", "4d", "1/3", "2/3", 0.3157], ["Bi", "4c", 0, 0, 0.1479], ["S", "6f", 0.3064, 0, 0.25], ["S", "12g", 0.0303, 0.3755, 0.9162]], "relaxed_in": "r²SCAN+rVV10", "before_relaxation": {"source": "a calculated one from the Alexandria database", "space_group": "P-3c1", "cell": {"a": 6.996, "c": 18.655}, "sites": [["Y", "4d", "1/3", "2/3", 0.0167], ["Y", "4d", "1/3", "2/3", 0.3163], ["Bi", "4c", 0, 0, 0.1484], ["S", "6f", 0.3062, 0, 0.25], ["S", "12g", 0.0306, 0.3768, 0.9162]]}}, "notes_on_the_results": {"notes": ["Through its 6 S, Y1 shares a face with 1 Y, edges with 3 Y, and corners with 3 Y (Y–S–Y 136°) and 6 Bi. Through its 6 S, Y2 shares a face with 1 Y, edges with 3 Bi, and corners with 6 Y (Y–S–Y 120 to 136°) and 3 Bi. Through its 6 S, Bi shares a face with 1 Bi, edges with 3 Y, and corners with 9 Y.", "The Y₂S₃ in the mixture lies 10 meV per atom below a measured form, which is in space group P2_1/m (COD 4030479).", "No moments survive from a start with parallel spins.", "The band gap is indirect, from Γ to K. The least direct gap lies at Γ."], "on_the_method": {"known_error": "On compounds with a large volume per atom in our tests, it missed measured formation enthalpies by 0.06 eV per atom and volumes by 1.7% on average. Its competing phases and elements may have used any of our builds. Put on one zero, their energies agreed within 0.13 meV per atom in nine of ten, but about one magnetic run in fifty ended in another state."}}, "run_times": {"relaxation_and_ground_state": ["The learned potential PET-MAD, first guess at the structure, which DFT may not use (30 atoms): 17 s on 4 vCPUs (AMD EPYC).", "r²SCAN+rVV10 single point, 2 runs (30 atoms): 12 s (36 k-points, spin-polarised) and 13 s (54 k-points) on 16 vCPUs (AMD EPYC).", "r²SCAN+rVV10 single point (30 atoms, 9 k-points): 11 s on 4 vCPUs (AMD EPYC).", "r²SCAN+rVV10 relaxation (30 atoms, 36 k-points, 6 steps): 15 s on 16 vCPUs (AMD EPYC).", "r²SCAN+rVV10 single point with band energies, 2 runs (30 atoms, 36 k-points): 11 s (bands at 6 k-points) and 14 s (bands at 15 k-points) on 16 vCPUs (AMD EPYC).", "r²SCAN+rVV10+SOC single point with band energies, 2 runs (30 atoms, 9 k-points): 16 s (with a search for the band edges over many further k-points) and 23 s (bands at 9 k-points) on 16 vCPUs (AMD EPYC).", "Together these used 30 vCPU-minutes."]}}